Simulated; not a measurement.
{"formula": "K3PtP2", "space_group": "C2/c", "property": "Bader charges", "method": {"name": "r²SCAN+rVV10, with Bader's analysis of the density", "program": "our DFT code", "known_error": "In our tests on over 100 crystals, our DFT code's and VASP's mean charges of an element differed by 0.01 e in the median, and by about 0.3 e at most, in perchlorates, where our DFT code's match a calculation with all the electrons."}, "notes": ["A Bader charge is not an oxidation state: in a salt it's usually smaller, and in an alloy it also counts how the atoms share the space.", "Our own script averages the atoms' charges, and gives any maximum of the density on a bond between two like atoms of a non-metal or metalloid to those atoms.", "Electrons between the atoms, as in an electride, count as an atom's unless the density has a maximum there.", "The values leave out spin–orbit coupling."], "caution": "The crystal's structure or ground state is in some doubt; see the notes after the results.", "values": {"mean_charges_e": {"K": 0.76, "Pt": -0.89, "P": -0.69}, "mean_basin_volumes_Å3": {"K": 23.1, "Pt": 39.2, "P": 30.8}}, "structure": {"cell": {"a": 9.855, "b": 9.607, "c": 7.198, "beta": 89.32}, "sites": [["K", "4e", 0, 0.1147, 0.25], ["K", "8f", 0.1754, 0.4384, 0.4876], ["Pt", "4e", 0, 0.7699, 0.25], ["P", "8f", 0.2147, 0.236, 0.8575]], "relaxed_in": "r²SCAN+rVV10", "starting_structure": "a calculated one from the Alexandria database"}, "ground_state": {"method": "r²SCAN+rVV10", "program": "our DFT code", "energy_above_hull_meV_per_atom": 48, "magnetic_order": "none"}, "notes_on_the_results": {"notes": ["The remaining notes are on the crystal's structure and ground state.", "The ground state's bands, in r²SCAN+rVV10, touch or overlap only slightly, and that functional can close a real gap."]}, "run_times": {"this_property": ["Our DFT code, r²SCAN+rVV10 single point with Bader charges (12 atoms, 250 k-points): 10 s on 16 vCPUs (AMD EPYC)."]}}